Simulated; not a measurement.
{"material": "amorphous Sc₀.₈Ta₀.₂O₁.₇ on Ge", "family": "amorphous insulators on silicon, germanium and other cubic channels", "design": {"channel": "Ge", "host": "Sc", "guest": "Ta", "share": 0.2, "nitrogen": 0}, "what": "one periodic stack of amorphous Sc₀.₈Ta₀.₂O₁.₇ and Ge(001), with two interfaces", "formula": "Sc37Ta9Ge88O94", "method": "A stack is periodic, with two abrupt interfaces on Ge(001), and has no native oxide, interlayer, hydrogen or fixed charge. The insulator has just enough extra anions to take the electrons of the faces' cut bonds. The insulator was melted and quenched between the faces by the learned potential PET-MAD, with every mass set to 25 u, under restraints that keep the channel whole, its back bonds free of anions, the anions apart and the film unpolarised. Then r²SCAN relaxed it for up to about eight steps at one k-point, with the channel's inner planes held, and lined up the two sides by the potentials at their atoms. The insulator's edges are medians over 6 cells of the glass alone, which PET-MAD quenched and r²SCAN relaxed. They are from PBE0 with 1/ε∞ of exact exchange, in one snapshot of PET-MAD's zero-point and 300 K vibrations. The channel's edges are HSE06's at r²SCAN's lattice, with the valence edge raised as spin–orbit coupling raises r²SCAN's. The code is our DFT code, but for the channel's lattice and spin–orbit shift and the glass's ε∞, which are VASP's.", "check_against_measurements": {"summary": "This method failed its check, against internal photoemission from one group on 12 channels and photoemission from seven groups on silicon. Between channels, a change in the insulator's conduction edge over the channel's valence edge was 0.68 eV off (root mean square), where 0.5 was allowed and predicting no change gives 0.70. A change of insulator was 0.69 eV off for electrons, against 0.64, and 0.87 for holes, against 0.92. Without silica, both were about twice as far off as predicting no change. Against internal photoemission, the conduction edges of insulators other than silica lay 0.5 eV too low on silicon, on average, and 0.5 eV too high on germanium. Barriers for holes were 0.7 eV too high on average, and Al₂O₃'s and HfO₂'s on silicon 0.9 to 2.3 eV too high. Nine of the alloy channels weren't compared, SiGe among them. The channel's gap, which the barrier for electrons subtracts, is unchecked, as are the density, the permittivity and the bonds.", "properties": {}}, "caveats": ["The potential feels no long-range field, and it sets where the ions near the interface end up, and so the interface's dipole. Melting eight pairs again in r²SCAN moved their mean barriers by up to 0.7 eV, and the standard errors leave that out.", "A stack has a gap if r²SCAN gives it over 0.3 eV at its one k-point. The others are averaged in, and the mean is unsound if they are the majority.", "By our own rule, a cell is partly crystallised if its cations' strongest Bragg peak is over half a perfect crystal's. Glassy ones have 0.15 to 0.4 of it, and some lie between.", "The hybrid's gaps of these glasses can miss those of real films by about 2 eV either way. Silica's is 9.9 eV against a measured 8.9 (Afanas'ev and Stesmans, 2000)."], "this_stack": {"electron_barrier_ev": 2.291, "hole_barrier_ev": 2.87, "r2scan_gap_at_one_k_point_ev": 0.931}, "mean_of_all_stacks": {"electron_barrier_ev": 2.511, "hole_barrier_ev": 2.648, "percent_with_a_gap": 90.0}, "partly_crystallised": false, "strongest_bragg_peak_of_the_cations": 0.282, "mean_atom_of_the_channel_faces": {"bonds_to_insulator_anions": 2.062, "bonds_to_insulator_cations": 0.0, "bonds_along_the_face": 0.0, "share_with_under_four_bonds": 0.0}, "largest_force_left_ev_angstrom": 0.197, "quench_ps": 14.1, "structure_from_learned_potential": {"lattice_angstrom": [[11.361, 0.0, 0.0], [0.0, 11.361, 0.0], [0.0, 0.0, 31.02]], "sites_fractional": [["Ge", 0.0272, 0.0302, 0.4523], ["Ge", 0.2387, 0.228, 0.4565], ["Ge", 0.0096, 0.5079, 0.4498], ["Ge", 0.2255, 0.7075, 0.4603], ["Ge", 0.5341, 0.013, 0.4634], ["Ge", 0.7454, 0.2331, 0.4622], ["Ge", 0.5326, 0.5161, 0.4593], ["Ge", 0.7435, 0.7366, 0.4652], ["Ge", 0.1284, 0.3669, 0.4094], ["Ge", 0.3853, 0.1171, 0.4157], ["Ge", 0.1296, 0.8681, 0.4153], ["Ge", 0.3793, 0.6193, 0.4142], ["Ge", 0.6389, 0.3742, 0.4143], ["Ge", 0.8812, 0.1346, 0.4103], ["Ge", 0.6339, 0.872, 0.4157], ["Ge", 0.876, 0.6359, 0.4119], ["Ge", 0.0007, 0.2536, 0.3638], ["Ge", 0.2552, 0.9963, 0.3689], ["Ge", 0.0016, 0.7565, 0.3665], ["Ge", 0.2541, 0.4979, 0.3669], ["Ge", 0.5026, 0.2522, 0.3691], ["Ge", 0.7534, 0.0004, 0.3681], ["Ge", 0.5018, 0.7521, 0.3689], ["Ge", 0.7549, 0.503, 0.3671], ["Ge", 0.125, 0.125, 0.3205], ["Ge", 0.375, 0.375, 0.3205], ["Ge", 0.125, 0.625, 0.3205], ["Ge", 0.375, 0.875, 0.3205], ["Ge", 0.625, 0.125, 0.3205], ["Ge", 0.875, 0.375, 0.3205], ["Ge", 0.625, 0.625, 0.3205], ["Ge", 0.875, 0.875, 0.3205], ["Ge", 0.0, 0.0, 0.2747], ["Ge", 0.25, 0.25, 0.2747], ["Ge", 0.0, 0.5, 0.2747], ["Ge", 0.25, 0.75, 0.2747], ["Ge", 0.5, 0.0, 0.2747], ["Ge", 0.75, 0.25, 0.2747], ["Ge", 0.5, 0.5, 0.2747], ["Ge", 0.75, 0.75, 0.2747], ["Ge", 0.125, 0.375, 0.2289], ["Ge", 0.375, 0.125, 0.2289], ["Ge", 0.125, 0.875, 0.2289], ["Ge", 0.375, 0.625, 0.2289], ["Ge", 0.625, 0.375, 0.2289], ["Ge", 0.875, 0.125, 0.2289], ["Ge", 0.625, 0.875, 0.2289], ["Ge", 0.875, 0.625, 0.2289], ["Ge", 0.0, 0.25, 0.1831], ["Ge", 0.25, 0.0, 0.1831], ["Ge", 0.0, 0.75, 0.1831], ["Ge", 0.25, 0.5, 0.1831], ["Ge", 0.5, 0.25, 0.1831], ["Ge", 0.75, 0.0, 0.1831], ["Ge", 0.5, 0.75, 0.1831], ["Ge", 0.75, 0.5, 0.1831], ["Ge", 0.125, 0.125, 0.1373], ["Ge", 0.375, 0.375, 0.1373], ["Ge", 0.125, 0.625, 0.1373], ["Ge", 0.375, 0.875, 0.1373], ["Ge", 0.625, 0.125, 0.1373], ["Ge", 0.875, 0.375, 0.1373], ["Ge", 0.625, 0.625, 0.1373], ["Ge", 0.875, 0.875, 0.1373], ["Ge", 0.0035, 0.9978, 0.0882], ["Ge", 0.259, 0.2432, 0.0928], ["Ge", 0.0043, 0.4988, 0.0895], ["Ge", 0.2516, 0.7482, 0.0871], ["Ge", 0.5005, 0.0002, 0.0891], ["Ge", 0.7537, 0.2473, 0.0872], ["Ge", 0.5073, 0.4917, 0.0908], ["Ge", 0.7546, 0.7479, 0.0902], ["Ge", 0.1471, 0.3766, 0.0483], ["Ge", 0.3899, 0.1393, 0.0427], ["Ge", 0.1273, 0.8763, 0.038], ["Ge", 0.384, 0.6122, 0.0443], ["Ge", 0.6307, 0.3728, 0.0401], ["Ge", 0.8841, 0.1249, 0.0388], ["Ge", 0.6357, 0.8793, 0.0442], ["Ge", 0.8806, 0.6239, 0.043], ["Ge", 0.0376, 0.2504, 0.9999], ["Ge", 0.2382, 0.0356, 0.9975], ["Ge", 0.9836, 0.7596, 0.9928], ["Ge", 0.2952, 0.4594, 0.9965], ["Ge", 0.5112, 0.2609, 0.9834], ["Ge", 0.7801, 0.9756, 0.9918], ["Ge", 0.5296, 0.725, 0.0039], ["Ge", 0.7433, 0.5193, 0.9943], ["Sc", 0.9218, 0.2444, 0.6553], ["O", 0.639, 0.1225, 0.4777], ["O", 0.1559, 0.5958, 0.8799], ["O", 0.263, 0.8477, 0.752], ["O", 0.9309, 0.3788, 0.6975], ["O", 0.1938, 0.12, 0.8641], ["O", 0.7273, 0.3274, 0.8593], ["O", 0.6423, 0.6376, 0.9797], ["Sc", 0.0965, 0.8153, 0.7564], ["O", 0.6444, 0.283, 0.7663], ["Sc", 0.1003, 0.532, 0.8207], ["O", 0.0255, 0.3416, 0.9528], ["O", 0.6971, 0.7234, 0.6479], ["Ta", 0.5218, 0.6882, 0.8971], ["O", 0.2218, 0.2887, 0.7521], ["Sc", 0.3215, 0.4957, 0.8853], ["O", 0.8435, 0.6014, 0.7092], ["O", 0.3084, 0.2454, 0.6665], ["O", 0.2848, 0.3822, 0.5791], ["O", 0.6348, 0.5548, 0.7484], ["O", 0.3983, 0.6636, 0.8578], ["O", 0.0547, 0.2872, 0.816], ["Ta", 0.6778, 0.1478, 0.724], ["Sc", 0.5129, 0.761, 0.6359], ["O", 0.5218, 0.1264, 0.9526], ["Sc", 0.3182, 0.7512, 0.805], ["O", 0.5082, 0.4474, 0.5103], ["O", 0.5489, 0.7613, 0.715], ["O", 0.6536, 0.6188, 0.8754], ["O", 0.0634, 0.301, 0.5363], ["Sc", 0.0609, 0.5108, 0.9263], ["O", 0.4928, 0.5811, 0.6621], ["Sc", 0.1323, 0.1588, 0.5643], ["O", 0.1363, 0.1437, 0.9702], ["O", 0.9629, 0.4675, 0.8656], ["O", 0.7312, 0.9626, 0.832], ["O", 0.7893, 0.1277, 0.6752], ["O", 0.5365, 0.4071, 0.5941], ["O", 0.5748, 0.8516, 0.8871], ["O", 0.9276, 0.2095, 0.8826], ["Sc", 0.1735, 0.4313, 0.5316], ["O", 0.9619, 0.5774, 0.6365], ["O", 0.0932, 0.9423, 0.7026], ["O", 0.4723, 0.7813, 0.954], ["O", 0.2898, 0.0723, 0.5617], ["O", 0.8771, 0.8626, 0.9737], ["O", 0.0446, 0.0101, 0.5653], ["O", 0.9108, 0.4477, 0.4858], ["O", 0.7783, 0.5195, 0.5753], ["O", 0.1304, 0.6964, 0.8023], ["Sc", 0.6431, 0.4563, 0.9014], ["Sc", 0.0863, 0.7668, 0.8856], ["O", 0.9318, 0.789, 0.8593], ["O", 0.0943, 0.223, 0.6269], ["O", 0.8023, 0.7931, 0.5126], ["Sc", 0.4969, 0.9591, 0.9344], ["O", 0.7223, 0.0257, 0.9423], ["O", 0.414, 0.9984, 0.8788], ["Sc", 0.6798, 0.1736, 0.9109], ["O", 0.0252, 0.6807, 0.9452], ["Ta", 0.1974, 0.8316, 0.6693], ["Sc", 0.2386, 0.2785, 0.8208], ["Sc", 0.5381, 0.3932, 0.6593], ["O", 0.6217, 0.6366, 0.4852], ["O", 0.7029, 0.4333, 0.6711], ["Ta", 0.8477, 0.8618, 0.8157], ["Sc", 0.0197, 0.6744, 0.5874], ["Sc", 0.4255, 0.9121, 0.7323], ["O", 0.7887, 0.4823, 0.9425], ["O", 0.9239, 0.9812, 0.4896], ["O", 0.7782, 0.7542, 0.7806], ["O", 0.5353, 0.6779, 0.5752], ["Sc", 0.0244, 0.5531, 0.6959], ["Sc", 0.7353, 0.7443, 0.7175], ["Ta", 0.494, 0.5975, 0.723], ["Sc", 0.4576, 0.0191, 0.5779], ["O", 0.6157, 0.3143, 0.9409], ["O", 0.3579, 0.6231, 0.7567], ["Sc", 0.3927, 0.2244, 0.7239], ["O", 0.8124, 0.1144, 0.7578], ["O", 0.7811, 0.269, 0.516], ["Sc", 0.5536, 0.9573, 0.8361], ["Sc", 0.7294, 0.171, 0.5677], ["O", 0.2316, 0.8515, 0.8526], ["Sc", 0.0275, 0.3092, 0.7501], ["O", 0.3613, 0.8162, 0.674], ["O", 0.8156, 0.89, 0.6933], ["O", 0.963, 0.9256, 0.7776], ["O", 0.1415, 0.5762, 0.4769], ["O", 0.8463, 0.2743, 0.5973], ["O", 0.1045, 0.715, 0.7021], ["Sc", 0.6132, 0.5327, 0.5573], ["Ta", 0.2465, 0.9805, 0.8896], ["O", 0.3782, 0.8538, 0.5819], ["Sc", 0.7745, 0.4491, 0.7317], ["O", 0.2616, 0.4572, 0.8147], ["O", 0.3161, 0.9845, 0.9508], ["O", 0.5782, 0.0275, 0.7386], ["O", 0.4299, 0.425, 0.7185], ["Sc", 0.1851, 0.1041, 0.6794], ["O", 0.16, 0.7575, 0.6162], ["O", 0.5031, 0.9467, 0.5146], ["O", 0.2045, 0.9742, 0.6341], ["O", 0.8854, 0.8014, 0.5962], ["O", 0.4756, 0.5383, 0.9219], ["O", 0.5809, 0.9245, 0.6197], ["Sc", 0.92, 0.0196, 0.7203], ["Sc", 0.1994, 0.8991, 0.5719], ["Ta", 0.8968, 0.3318, 0.8424], ["O", 0.5881, 0.1412, 0.8549], ["O", 0.0558, 0.8016, 0.5394], ["O", 0.2074, 0.3466, 0.8847], ["O", 0.3321, 0.0608, 0.7159], ["O", 0.5436, 0.1739, 0.5667], ["O", 0.0773, 0.4863, 0.7571], ["Sc", 0.9056, 0.3979, 0.5486], ["O", 0.4581, 0.8652, 0.7954], ["Sc", 0.4366, 0.3171, 0.5514], ["O", 0.2942, 0.754, 0.5078], ["Ta", 0.5598, 0.2759, 0.8205], ["O", 0.23, 0.5142, 0.9494], ["Sc", 0.2593, 0.4655, 0.7431], ["Ta", 0.9169, 0.9019, 0.5454], ["Sc", 0.2113, 0.3582, 0.6376], ["O", 0.8655, 0.3673, 0.7827], ["O", 0.5028, 0.3987, 0.8532], ["O", 0.0464, 0.5209, 0.5587], ["Sc", 0.7563, 0.892, 0.6307], ["Sc", 0.452, 0.7792, 0.5334], ["O", 0.2999, 0.3104, 0.499], ["O", 0.5554, 0.2318, 0.689], ["O", 0.1382, 0.1187, 0.4798], ["O", 0.7986, 0.0073, 0.5746], ["Sc", 0.7892, 0.5691, 0.6398], ["O", 0.1848, 0.4776, 0.6817], ["O", 0.0258, 0.1645, 0.707], ["O", 0.1137, 0.9173, 0.918], ["O", 0.4153, 0.228, 0.7967], ["Sc", 0.0959, 0.2262, 0.9059], ["O", 0.379, 0.3424, 0.9725]]}, "structure_after_r2scan": {"lattice_angstrom": [[11.361, 0.0, 0.0], [0.0, 11.361, 0.0], [0.0, 0.0, 31.02]], "sites_fractional": [["Ge", 0.0201, 0.0285, 0.4541], ["Ge", 0.2262, 0.2312, 0.4591], ["Ge", 0.9982, 0.5115, 0.4511], ["Ge", 0.2203, 0.7016, 0.459], ["Ge", 0.525, 0.0193, 0.4646], ["Ge", 0.7362, 0.2331, 0.4621], ["Ge", 0.5242, 0.5173, 0.4598], ["Ge", 0.7342, 0.737, 0.466], ["Ge", 0.1173, 0.3672, 0.4115], ["Ge", 0.3773, 0.1238, 0.4177], ["Ge", 0.1243, 0.8672, 0.4168], ["Ge", 0.3733, 0.6163, 0.4131], ["Ge", 0.6316, 0.3754, 0.415], ["Ge", 0.8758, 0.1324, 0.4113], ["Ge", 0.6247, 0.8737, 0.4175], ["Ge", 0.8688, 0.6378, 0.4121], ["Ge", 0.9968, 0.2505, 0.3639], ["Ge", 0.2532, 0.9956, 0.3696], ["Ge", 0.9991, 0.7553, 0.3663], ["Ge", 0.248, 0.4928, 0.3666], ["Ge", 0.4991, 0.2511, 0.3687], ["Ge", 0.7493, 0.9977, 0.3682], ["Ge", 0.4988, 0.7505, 0.3684], ["Ge", 0.7521, 0.501, 0.3669], ["Ge", 0.125, 0.125, 0.3205], ["Ge", 0.375, 0.375, 0.3205], ["Ge", 0.125, 0.625, 0.3205], ["Ge", 0.375, 0.875, 0.3205], ["Ge", 0.625, 0.125, 0.3205], ["Ge", 0.875, 0.375, 0.3205], ["Ge", 0.625, 0.625, 0.3205], ["Ge", 0.875, 0.875, 0.3205], ["Ge", 0.0, 0.0, 0.2747], ["Ge", 0.25, 0.25, 0.2747], ["Ge", 0.0, 0.5, 0.2747], ["Ge", 0.25, 0.75, 0.2747], ["Ge", 0.5, 0.0, 0.2747], ["Ge", 0.75, 0.25, 0.2747], ["Ge", 0.5, 0.5, 0.2747], ["Ge", 0.75, 0.75, 0.2747], ["Ge", 0.125, 0.375, 0.2289], ["Ge", 0.375, 0.125, 0.2289], ["Ge", 0.125, 0.875, 0.2289], ["Ge", 0.375, 0.625, 0.2289], ["Ge", 0.625, 0.375, 0.2289], ["Ge", 0.875, 0.125, 0.2289], ["Ge", 0.625, 0.875, 0.2289], ["Ge", 0.875, 0.625, 0.2289], ["Ge", 0.0, 0.25, 0.1831], ["Ge", 0.25, 0.0, 0.1831], ["Ge", 0.0, 0.75, 0.1831], ["Ge", 0.25, 0.5, 0.1831], ["Ge", 0.5, 0.25, 0.1831], ["Ge", 0.75, 0.0, 0.1831], ["Ge", 0.5, 0.75, 0.1831], ["Ge", 0.75, 0.5, 0.1831], ["Ge", 0.125, 0.125, 0.1373], ["Ge", 0.375, 0.375, 0.1373], ["Ge", 0.125, 0.625, 0.1373], ["Ge", 0.375, 0.875, 0.1373], ["Ge", 0.625, 0.125, 0.1373], ["Ge", 0.875, 0.375, 0.1373], ["Ge", 0.625, 0.625, 0.1373], ["Ge", 0.875, 0.875, 0.1373], ["Ge", 0.0014, 0.9989, 0.0897], ["Ge", 0.2542, 0.2463, 0.0941], ["Ge", 0.0017, 0.5023, 0.0903], ["Ge", 0.2478, 0.75, 0.0877], ["Ge", 0.4949, 0.0043, 0.0897], ["Ge", 0.7504, 0.25, 0.089], ["Ge", 0.504, 0.4927, 0.0907], ["Ge", 0.7503, 0.7519, 0.0902], ["Ge", 0.1453, 0.382, 0.0494], ["Ge", 0.3831, 0.1446, 0.0436], ["Ge", 0.1203, 0.8778, 0.0386], ["Ge", 0.379, 0.6154, 0.0445], ["Ge", 0.624, 0.3681, 0.0406], ["Ge", 0.8816, 0.1298, 0.0424], ["Ge", 0.631, 0.8882, 0.044], ["Ge", 0.875, 0.6249, 0.0434], ["Ge", 0.0289, 0.2578, 0.0039], ["Ge", 0.2228, 0.0449, 0.0008], ["Ge", 0.9721, 0.7652, 0.9944], ["Ge", 0.2946, 0.4594, 0.9967], ["Ge", 0.5109, 0.2528, 0.983], ["Ge", 0.7783, 0.9904, 0.9941], ["Ge", 0.5243, 0.732, 0.0061], ["Ge", 0.7314, 0.5192, 0.9974], ["Sc", 0.8856, 0.2676, 0.6582], ["O", 0.6358, 0.1209, 0.4822], ["O", 0.1405, 0.6123, 0.8824], ["O", 0.2283, 0.8626, 0.7523], ["O", 0.8946, 0.4035, 0.7007], ["O", 0.1654, 0.1401, 0.8676], ["O", 0.6935, 0.3491, 0.8566], ["O", 0.6334, 0.6391, 0.9841], ["Sc", 0.06, 0.8406, 0.7635], ["O", 0.611, 0.3074, 0.7686], ["Sc", 0.0741, 0.5525, 0.8243], ["O", 0.0034, 0.3488, 0.9571], ["O", 0.6621, 0.7452, 0.6533], ["Ta", 0.5052, 0.6984, 0.8968], ["O", 0.1827, 0.3077, 0.7554], ["Sc", 0.3037, 0.5119, 0.8857], ["O", 0.8094, 0.631, 0.7181], ["O", 0.2658, 0.2691, 0.6712], ["O", 0.2592, 0.39, 0.582], ["O", 0.5962, 0.5754, 0.7534], ["O", 0.3777, 0.6747, 0.8585], ["O", 0.0151, 0.2997, 0.8186], ["Ta", 0.64, 0.1713, 0.7285], ["Sc", 0.4781, 0.7791, 0.6362], ["O", 0.5056, 0.1002, 0.9685], ["Sc", 0.2906, 0.7697, 0.8077], ["O", 0.4918, 0.4519, 0.5109], ["O", 0.5146, 0.7829, 0.7209], ["O", 0.6328, 0.6193, 0.8776], ["O", 0.0382, 0.3096, 0.5385], ["Sc", 0.0551, 0.5149, 0.9275], ["O", 0.4584, 0.6042, 0.665], ["Sc", 0.1054, 0.1714, 0.5687], ["O", 0.1216, 0.152, 0.9728], ["O", 0.9351, 0.4903, 0.8673], ["O", 0.72, 0.0177, 0.8526], ["O", 0.7556, 0.1569, 0.6819], ["O", 0.5084, 0.4252, 0.5961], ["O", 0.5504, 0.8634, 0.8853], ["O", 0.8808, 0.2302, 0.8847], ["Sc", 0.1496, 0.4402, 0.5337], ["O", 0.9258, 0.6016, 0.6426], ["O", 0.056, 0.9656, 0.7098], ["O", 0.4678, 0.7862, 0.9553], ["O", 0.2624, 0.0825, 0.5688], ["O", 0.8665, 0.8695, 0.9768], ["O", 0.0171, 0.0225, 0.571], ["O", 0.9037, 0.4721, 0.4921], ["O", 0.7536, 0.5307, 0.579], ["O", 0.0968, 0.7212, 0.8094], ["Sc", 0.6102, 0.4558, 0.9071], ["Sc", 0.056, 0.7811, 0.8855], ["O", 0.8976, 0.8133, 0.8592], ["O", 0.0592, 0.242, 0.6303], ["O", 0.7906, 0.7966, 0.5136], ["Sc", 0.4644, 0.963, 0.9361], ["O", 0.7439, 0.0627, 0.9459], ["O", 0.3867, 0.0146, 0.8804], ["Sc", 0.7067, 0.1693, 0.8986], ["O", 0.0109, 0.6887, 0.9459], ["Ta", 0.1664, 0.8537, 0.6791], ["Sc", 0.2034, 0.2954, 0.8223], ["Sc", 0.5053, 0.4171, 0.6613], ["O", 0.6156, 0.6343, 0.4864], ["O", 0.669, 0.4617, 0.6741], ["Ta", 0.8122, 0.909, 0.8231], ["Sc", 0.9998, 0.685, 0.5934], ["Sc", 0.3919, 0.9345, 0.735], ["O", 0.7571, 0.4751, 0.9447], ["O", 0.9163, 0.9846, 0.4924], ["O", 0.7135, 0.8254, 0.7879], ["O", 0.5179, 0.692, 0.5774], ["Sc", 0.9882, 0.5779, 0.7013], ["Sc", 0.6993, 0.7738, 0.7232], ["Ta", 0.4591, 0.6201, 0.7261], ["Sc", 0.4333, 0.0316, 0.5781], ["O", 0.5985, 0.2881, 0.9352], ["O", 0.3221, 0.6415, 0.7599], ["Sc", 0.3586, 0.2439, 0.7259], ["O", 0.7668, 0.1213, 0.7646], ["O", 0.7693, 0.28, 0.5154], ["Sc", 0.5236, 0.9789, 0.8378], ["Sc", 0.7052, 0.1786, 0.5645], ["O", 0.2065, 0.8694, 0.8548], ["Sc", 0.9937, 0.3327, 0.7523], ["O", 0.3326, 0.8392, 0.6772], ["O", 0.7811, 0.9143, 0.6954], ["O", 0.9311, 0.9576, 0.7841], ["O", 0.1295, 0.5777, 0.4786], ["O", 0.8142, 0.282, 0.5984], ["O", 0.0643, 0.7388, 0.7104], ["Sc", 0.5914, 0.5444, 0.5576], ["Ta", 0.2173, 0.9975, 0.892], ["O", 0.3511, 0.8633, 0.584], ["Sc", 0.7379, 0.4764, 0.7346], ["O", 0.2321, 0.4714, 0.8173], ["O", 0.2874, 0.9864, 0.952], ["O", 0.5349, 0.055, 0.7434], ["O", 0.3948, 0.4469, 0.7204], ["Sc", 0.1468, 0.1287, 0.6838], ["O", 0.1307, 0.7738, 0.6265], ["O", 0.4798, 0.9579, 0.5156], ["O", 0.1706, 0.9923, 0.6418], ["O", 0.8572, 0.8092, 0.5987], ["O", 0.4541, 0.5546, 0.9253], ["O", 0.5517, 0.9407, 0.6206], ["Sc", 0.8823, 0.0423, 0.7243], ["Sc", 0.1719, 0.915, 0.5815], ["Ta", 0.8641, 0.3595, 0.8429], ["O", 0.5534, 0.1598, 0.8523], ["O", 0.04, 0.8128, 0.5471], ["O", 0.1561, 0.3697, 0.8872], ["O", 0.2935, 0.0815, 0.72], ["O", 0.5197, 0.1861, 0.5666], ["O", 0.046, 0.5083, 0.7614], ["Sc", 0.8839, 0.4069, 0.5519], ["O", 0.4198, 0.8902, 0.7985], ["Sc", 0.4129, 0.3298, 0.5534], ["O", 0.2921, 0.7372, 0.5066], ["Ta", 0.5239, 0.2975, 0.8228], ["O", 0.2214, 0.5154, 0.9511], ["Sc", 0.2263, 0.484, 0.7446], ["Ta", 0.8963, 0.9099, 0.5482], ["Sc", 0.1729, 0.3813, 0.6387], ["O", 0.833, 0.3955, 0.7845], ["O", 0.4593, 0.4098, 0.8597], ["O", 0.0333, 0.5225, 0.5704], ["Sc", 0.7266, 0.9034, 0.6316], ["Sc", 0.4319, 0.7908, 0.5354], ["O", 0.2774, 0.3133, 0.5035], ["O", 0.5197, 0.2545, 0.6918], ["O", 0.1268, 0.1209, 0.4818], ["O", 0.773, 0.0148, 0.575], ["Sc", 0.755, 0.5942, 0.6412], ["O", 0.1467, 0.4979, 0.6848], ["O", 0.986, 0.188, 0.7106], ["O", 0.0814, 0.9331, 0.9177], ["O", 0.3796, 0.2515, 0.7979], ["Sc", 0.0569, 0.2399, 0.9073], ["O", 0.3808, 0.345, 0.9727]]}, "definitions": "The barrier for holes is the channel's valence edge less the insulator's, and that for electrons is the insulator's conduction edge less the channel's. By our own rule, the glass's valence edge passes over one filled level for every 20 anions, which in oxides usually puts it 0.2 to 0.7 eV under the highest, and with nitrogen can put it further. Its conduction edge passes over up to as many empty levels that are spread over fewer than ten atoms.", "run_times": ["r²SCAN and HSE06 on the channel's crystal in our DFT code (8 atoms): 44 s on 16 vCPUs (Intel Xeon).", "melt, quench and vibrations of the glass with PET-MAD, 6 runs (108 atoms): 968 to 3,310 s each on 4 vCPUs (AMD EPYC, Intel Xeon).", "r²SCAN relaxation of the glass in our DFT code, 6 runs (108 atoms): 245 to 1,300 s each on 16 vCPUs (AMD EPYC, Intel Xeon).", "levels of the glass in our DFT code, once with HSE06 and twice with dielectric-dependent PBE0, 6 runs (108 atoms): 256 to 630 s each on 16 vCPUs (AMD EPYC, Intel Xeon).", "melt and quench of the insulator on the channel with PET-MAD, 10 runs (228 atoms): 744 to 1,160 s each on 16 vCPUs (Intel Xeon).", "r²SCAN relaxation of the stack in our DFT code, 10 runs (228 atoms): 250 to 627 s each on 16 vCPUs (Intel Xeon)."]}